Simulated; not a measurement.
{"formula": "C11H10N2O5", "space_group": "P-1", "property": "Bader charges", "method": {"name": "r²SCAN+rVV10, with Bader's analysis of the density", "program": "our DFT code", "known_error": "In our tests on over 100 crystals, our DFT code's and VASP's mean charges of an element differed by 0.01 e in the median, and by about 0.3 e at most, in perchlorates, where our DFT code's match a calculation with all the electrons."}, "notes": ["Sites are numbered by element in the order of the structure's list, and are given only where an element's atoms differ by 0.05 e or more.", "A Bader charge is not an oxidation state: in a salt it's usually smaller, and in an alloy it also counts how the atoms share the space.", "Our own script averages the atoms' charges, and gives any maximum of the density on a bond between two like atoms of a non-metal or metalloid to those atoms.", "The remaining notes are on the crystal's structure and ground state.", "In a crystal of molecules, the gap in r²SCAN+rVV10 was typically 35 to 45% narrower than by G₀W₀ in our tests."], "values": {"mean_charges_e": {"C": 0.4, "H": 0.1, "O": -0.92, "N": -0.44}, "charges_of_unlike_sites_e": {"C1": 0.0, "C2": 1.64, "C3": -0.01, "C4": 0.83, "C5": -0.03, "C6": 0.21, "C7": 0.0, "C8": 0.02, "C9": 0.3, "C10": 1.53, "C11": -0.06, "H1": 0.11, "H2": 0.11, "H3": 0.1, "H4": 0.13, "H5": 0.05, "H6": 0.12, "H7": 0.07, "H8": 0.08, "H9": 0.15, "H10": 0.09, "O1": -1.13, "O2": -0.49, "O3": -1.22, "O4": -1.25, "O5": -0.49, "N1": -1.27, "N2": 0.4}, "mean_basin_volumes_Å3": {"C": 8.9, "H": 5.9, "O": 16.6, "N": 8.8}}, "structure": {"cell": {"a": 7.165, "b": 7.386, "c": 10.657, "alpha": 88.35, "beta": 73.03, "gamma": 74.08}, "sites": [["C", "2i", 0.01, 0.133, 0.3374], ["C", "2i", 0.0078, 0.3521, 0.6501], ["C", "2i", 0.0726, 0.2032, 0.4322], ["C", "2i", 0.0724, 0.5211, 0.1346], ["C", "2i", 0.0707, 0.7036, 0.4532], ["C", "2i", 0.1966, 0.8429, 0.6402], ["C", "2i", 0.2782, 0.6746, 0.4349], ["C", "2i", 0.3424, 0.7462, 0.5288], ["C", "2i", 0.354, 0.2075, 0.0335], ["C", "2i", 0.3657, 0.4459, 0.9226], ["C", "2i", 0.4984, 0.2419, 0.9012], ["H", "2i", 0.0099, 0.6533, 0.0937], ["H", "2i", 0.0441, 0.5518, 0.8268], ["H", "2i", 0.118, 0.0565, 0.2492], ["H", "2i", 0.2326, 0.1828, 0.4195], ["H", "2i", 0.2636, 0.1132, 0.0256], ["H", "2i", 0.3891, 0.5978, 0.3472], ["H", "2i", 0.3463, 0.7733, 0.0982], ["H", "2i", 0.4233, 0.1733, 0.1128], ["H", "2i", 0.502, 0.7299, 0.5141], ["H", "2i", 0.4953, 0.1671, 0.8156], ["O", "2i", 0.1412, 0.5662, 0.2427], ["O", "2i", 0.1318, 0.006, 0.8371], ["O", "2i", 0.1871, 0.3215, 0.6401], ["O", "2i", 0.3589, 0.5899, 0.8644], ["O", "2i", 0.4411, 0.9228, 0.7096], ["N", "2i", 0.2411, 0.4078, 0.0389], ["N", "2i", 0.2612, 0.9292, 0.7362]], "relaxed_in": "r²SCAN+rVV10", "starting_structure": "a measured one from the Crystallography Open Database"}, "ground_state": {"method": "r²SCAN+rVV10", "program": "our DFT code", "energy_above_hull_meV_per_atom": 362, "magnetic_order": "none"}, "notes_on_the_results": {"notes": ["The remaining notes are on the crystal's structure and ground state.", "Its volume ends 6% smaller than in the measured structure from which it began. The calculation leaves out thermal and zero-point expansion."]}, "run_times": {"this_property": ["Our DFT code, r²SCAN+rVV10 single point with Bader charges (56 atoms, 90 k-points): 54 s on 16 vCPUs (Intel Xeon)."]}}